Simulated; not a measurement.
{"formula": "CdIn2Te4", "space_group": "I-4", "property": "the band gap in LAK, TASK, mTASK or HLE17, semilocal stand-ins for a hybrid", "method": {"name": "a meta-GGA made for gaps, starting from the crystal as relaxed in r²SCAN+rVV10", "program": "VASP 6.6.1", "settings": {"functional": "mTASK"}, "run_in": "mTASK", "in_general": "Each meta-GGA is self-consistent on the ground state's structure and magnetic order, without spin–orbit coupling. In our tests against measured gaps, mean errors for s–p semiconductors and wide-gap insulators were: TASK +0.1 and −0.5 eV, mTASK +0.4 and +0.5, LAK −0.2 and −2.4, HLE17 −0.3 and −1.7, and r²SCAN −0.6 and −2.5. All were low for oxides with empty d shells, and TASK averaged −0.7 in oxides and fluorides. VASP gives the levels, and our own scripts find the band edges. Any check in GPAW calls Libxc through a wrapper of our own for LAK and HLE17, and makes some of its PAW files afresh."}, "structure": {"cell": {"a": 6.292, "c": 12.475}, "sites": [["Cd", "2a", 0, 0, 0], ["In", "2b", 0, 0, 0.5], ["In", "2c", 0, 0.5, 0.25], ["Te", "8g", 0.2236, 0.2721, 0.6376]], "relaxed_in": "r²SCAN+rVV10", "starting_structure": "a measured one from the Crystallography Open Database"}, "values": {"band_gap_in_mTASK_in_eV": 2.26, "excess_of_the_least_direct_gap_over_the_band_gap_in_mTASK_in_eV": 0}, "notes_on_the_results": {"notes": ["Band gap in mTASK, by VASP, on the structure that r²SCAN+rVV10 gave: 2.26 eV, direct, at Γ.", "Band gap in r²SCAN+rVV10 itself, by our DFT code in the ground state: 1.34 eV, direct, at Γ."]}, "run_times": {"this_calculation": ["VASP, mTASK ground state and band-edge search (7 atoms, 36 k-points): 3.6 min on 16 vCPUs (AMD EPYC)."]}}